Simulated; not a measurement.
{"formula": "Ba2Sb2Te", "space_group": "I4/mmm", "property": "orbital make-up of the electronic states", "method": {"name": "r²SCAN+rVV10, with Löwdin's projections of the states", "program": "our DFT code", "known_error": "In our tests on 61 crystals, our DFT code and VASP agreed within 0.05 eV on a centre and 1 point on a share nine times in ten, but another choice of orbitals often changes a share by 10 to 60% of itself, and typically moves a centre by 0.1 eV, or by 0.3 for an early metal's d and 0.7 for a metal's p."}, "notes": ["Our DFT code projects the states on free atoms' orbitals, made orthogonal by Löwdin's method, and our own script averages over energy, so counts and shares are approximate.", "A shell's centre is the mean energy of the middle 80% of its filled states, over all its element's atoms, and its marks are the means around their 10% and 90% points. Its count includes its share of the bonds, so a formally empty shell has one too.", "Energies are from the Fermi level, and states are counted down to −17 eV. A shell may have gaps between its marks, so its centre is a mean and needn't be a level. Weight in a distant band can pull a mark far out, and the centre too.", "Densities of states are of both spins, and are converged to about 5%, except beside narrow peaks and in dips. Those at the Fermi level are averaged over about 0.1 eV, so beside a steep edge they take in its tail.", "The rest of the states lies in shells that aren't named, such as most elements' outer s, or in no orbital, as between the atoms. Most metals' empty p shells aren't projected on, so their neighbours' counts and shares take in part of that weight.", "The empty d shell of Ba is projected on for the shares, and not for the counts.", "The d shell of Ba is wide enough to take in part of the neighbours' states, so its weight at the Fermi level can be too high.", "These states are calculated without spin–orbit coupling, which would split Ba 5p, Sb 5p and Te 5p."], "caution": "Some of these results are doubtful; see the notes after them.", "structure": {"cell": {"a": 4.397, "c": 18.845}, "sites": [["Ba", "4e", 0, 0, 0.3986], ["Sb", "4d", 0, 0.5, 0.25], ["Te", "2a", 0, 0, 0]], "relaxed_in": "r²SCAN+rVV10", "starting_structure": "a calculated one from the Alexandria database"}, "values": {"filled_shells": {"Ba 5p": {"electrons_per_atom": 6.0, "centre_eV": -13.85, "lower_mark_eV": -14.2, "upper_mark_eV": -13.4}, "Sb 5s": {"electrons_per_atom": 1.8, "centre_eV": -8.87, "lower_mark_eV": -10.8, "upper_mark_eV": -4.8}, "Sb 5p": {"electrons_per_atom": 3.8, "centre_eV": null, "lower_mark_eV": null, "upper_mark_eV": -0.6}, "Te 5s": {"electrons_per_atom": 1.9, "centre_eV": -10.7, "lower_mark_eV": -11.4, "upper_mark_eV": -10.6}, "Te 5p": {"electrons_per_atom": 5.4, "centre_eV": -2.4, "lower_mark_eV": -3.2, "upper_mark_eV": -1.6}}, "states_at_the_fermi_level_per_eV_per_atom": 0.17, "mean_states_per_eV_per_atom_in_ranges_from_the_fermi_level": {"−1.5 to 0 eV": 0.45, "−0.3 to 0 eV": 0.28, "0 to 0.3 eV": 0.096, "0 to 1.5 eV": 0.21}, "shares_at_the_fermi_level_percent": {"Sb 5p": 60, "Ba 5d": 30, "Sb 5s": 7, "the rest": 2}, "states_at_the_fermi_level_per_eV_per_atom_of_its_element": {"Ba 5d": 0.13, "Sb 5s": 0.032, "Sb 5p": 0.26, "Te 5s": 0.0, "Te 5p": 0.004}}, "ground_state": {"method": "r²SCAN+rVV10", "program": "our DFT code", "energy_above_hull_meV_per_atom": 64, "magnetic_order": "none"}, "notes_on_the_results": {"notes": ["Part of Sb 5p lies far down, among the s bands, which pull its lower mark down to −6.3 eV, and can pull its centre too, which comes out at −2.22 eV, so neither is given as a value.", "Averaged over about 0.1 eV, the curve that gives the ranges' means has 0.095 at its own Fermi level, so the figures at the Fermi level depend much on how the states are smeared and sampled.", "Within 1.5 eV of the Fermi level the density of states, per eV and atom and averaged over about 0.1 eV, is highest (0.79) at the lower end of that range. Within 1.5 eV of the Fermi level it is lowest (0.072) at +0.05 eV."]}, "run_times": {"this_property": ["Our DFT code, r²SCAN+rVV10 single point with density of states, 2 runs (5 atoms, 7×7×7 k-mesh, 15×15×15 k-mesh for the density of states): 14 to 15 s each on 16 vCPUs.", "Of these, the runs added for the analysis of the shells (methods run: r²SCAN+rVV10) used 4.0 vCPU-minutes.", "Of these, the runs added for the analysis of the Fermi level (methods run: r²SCAN+rVV10) used 3.7 vCPU-minutes.", "A calculation may also rest on runs that weren't added for it."]}}